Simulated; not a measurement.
{"step": "HCOOH* → HCOO* + H*", "covered_by": "(Cp)*, 3 in the cell, or 1.7 a nm²", "abbreviations": {"Cp": "cyclopentadienyl, C5H5"}, "face": "Rh(211)", "about": "Part of a network of reactions for the thermal atomic layer deposition of Rh on itself. The slab was cut from the crystal at rev-vdW-DF2's lattice (a = 3.811 Å), and is 8.4 Å thick, with its lowest 50% of atoms held. It has (111) terraces three atoms wide, between (100) steps. In rev-vdW-DF2's tests of this slab with Cl, CO and an adatom, a finer k-mesh than the energies' moved an energy of adsorption by up to 0.02 eV (1.3%), a wider cell (where the site was the same) by 0.006 eV (0.4%), and more held layers by 0.03 eV (1.7%), where the percentages are of those energies' mean size. The clean slab has no moment in rev-vdW-DF2, but r²SCAN+rVV10 has a magnetic state that is 2 meV an atom lower, which isn't used.", "method": "Plane-wave PAW DFT in our DFT code. rev-vdW-DF2 made the structures and vibrations, from starts that learned potentials proposed, and r²SCAN+rVV10, optB88-vdW and RPBE are single points on those structures. optB88-vdW is close kin to rev-vdW-DF2, so their agreement shows little. RPBE has no dispersion, so it binds large fragments too weakly, to the slab and to each other. A star marks what is adsorbed. Energies are electronic, with no zero-point energy unless they say so. PET-MAD ran with D3 dispersion. The slab is Rh120, with its lowest 60 atoms held, in a cell of 1.78 nm² by 25 Å, with a dipole correction. Its k-mesh is 2×2 shifted for structures and 2×2 shifted for energies, which are extrapolated from a Gaussian smearing of 0.2 eV. Each energy had a search for lower electronic states. rev-vdW-DF2's also tested for a magnet, and the other methods have spin only where it found one. In a bond or a structure the slab's atoms are marked (s) and the layer's (l), and z is from the slab's highest atom under the layer alone. Atoms count as bonded within 1.22 times the sum of their covalent radii plus 0.1 Å, and hollows of different stacking aren't told apart. Wavenumbers are with the slab held still, so by the reduced mass the stretch of a bond to one of its atoms is too low, by up to about half where that atom is much the lighter. The layer is held still too, so the stretch of a heavy atom's bond to one of its light atoms can be several times too low. The layer's copies are spectators, and whatever the equation names is added to them. Every structure has that same count, which stay whole on the slab but are arranged anew, and its energy is taken against the layer alone, as its own search arranged it, which needn't be the lowest way. What is added can squeeze the spectators into the rest of a small cell, which can cost more than on a wide face at this coverage. Only a metal atom that is added, bare or in a complex, may bond to spectators, and not if one of its ligands is their like. Any other bond to one counts as another species, and so as another step. Whether such a layer would form, or last at a process's temperature, isn't tested here. Each reactant and product is at its lowest found, in a cell of its own with the whole layer.", "the_layer_alone_in_rev-vdW-DF2": {"copies_by_their_bonds": {"C to 1 Rh (×5)": 3}}, "search": "The learned potential PET-MAD began 18 scans and 40 guesses with the bonds half made, tried tops in 64 further arrangements of the spectators, and refined the lowest. DFT tried 3 of its lowest paths, and a lower one may exist. Moves between sites, of the spectators too, are taken to be faster than the step.", "known_errors": ["Against 15 barriers of small molecules on Ru, Rh, Ir and NiAl, derived from measurements (three are those of functionals that match molecular beams, one of them RPBE), the mean absolute error was 0.41 eV (46% of the mean size) in rev-vdW-DF2, 0.50 (55%) in r²SCAN+rVV10, 0.35 (39%) in optB88-vdW and 0.16 (18%) in RPBE. On average rev-vdW-DF2 put the 7 from the gas 0.56 eV (77%) too low, the 5 splittings on the surface 0.29 eV (31%) too low and the 3 recombinations 0.28 eV (22%) too high. In rev-vdW-DF2, 29 differences between them of over 0.2 eV (0.87 on average) were 58% off, and 86% had the right sign. So rev-vdW-DF2 missed our pass mark (0.2 eV and 25%, with differences under 50% off and 85% right in sign). RPBE met it. Trends between faces are barely tested. No measured case had a halogen, a precursor or a large ligand, or was on Mo or a silicide.", "That check is of clean faces. Among spectators only two values were checked, water's binding among O on Ru and CO's barrier to burning among O on Rh (with 0.44 of a layer, against the measured 0.5), and the mean absolute error was 0.18 eV (20% of the mean size) in rev-vdW-DF2, 0.33 (37%) in r²SCAN+rVV10, 0.18 (21%) in optB88-vdW and 0.27 (30%) in RPBE. These are too few for a pass.", "A lower arrangement may exist. A fragment that is no step's reactant has seldom had such a start.", "Of 161 random states and tops on covered faces, a search twice as long from another seed found one lower by over 0.1 eV for 29 (18%), by 1.12 eV at most, and only a higher one for 25. It found one for 1 of the 2 that had none.", "In 14 random cases with no spin in the narrower cells, VASP's r²SCAN+rVV10 gave the saddles' heights over their two ends within 0.008 eV of this program's on average (1.0% of their mean size), and 0.04 eV at worst."], "outcome": "The top is a saddle that was converged on DFT's forces, with a negative curvature along its mode. DFT relaxations from its two sides gave the structures before and after it. Those could stop at 0.05 eV/Å, so either may be a shelf and no true minimum.", "top_above_the_reactants_eV": {"covered": {"rev-vdW-DF2": 0.27, "r²SCAN+rVV10": 0.28, "optB88-vdW": 0.27, "RPBE": 0.34, "range": "0.07 eV, 24% of their mean size (0.01 eV without RPBE)"}, "clean": {"rev-vdW-DF2": 0.37, "r²SCAN+rVV10": 0.32, "optB88-vdW": 0.38, "RPBE": 0.57}}, "top_above_the_free_molecule_eV": {"covered": {"rev-vdW-DF2": -0.71, "r²SCAN+rVV10": -0.9, "optB88-vdW": -0.76, "RPBE": 0.17, "range": "1.07 eV, 169% of their mean size (0.19 eV without RPBE)", "signs": "differ, but only by RPBE's"}, "clean": {"rev-vdW-DF2": -0.63, "r²SCAN+rVV10": -0.87, "optB88-vdW": -0.65, "RPBE": 0.19}}, "top_above_the_products_eV": {"covered": {"rev-vdW-DF2": 1.21, "r²SCAN+rVV10": 1.36, "optB88-vdW": 1.21, "RPBE": 1.34, "range": "0.15 eV, 12% of their mean size (0.15 eV without RPBE)"}, "clean": {"rev-vdW-DF2": 1.2, "r²SCAN+rVV10": 1.29, "optB88-vdW": 1.21, "RPBE": 1.32}}, "reaction_energy_eV": {"covered": {"rev-vdW-DF2": -0.94, "r²SCAN+rVV10": -1.08, "optB88-vdW": -0.94, "RPBE": -1.0, "range": "0.14 eV, 14% of their mean size (0.14 eV without RPBE)", "signs": "agree"}, "clean": {"rev-vdW-DF2": -0.83, "r²SCAN+rVV10": -0.97, "optB88-vdW": -0.83, "RPBE": -0.75}}, "rise_of_the_top_from_the_clean_face_eV": {"rev-vdW-DF2": -0.08, "r²SCAN+rVV10": -0.03, "optB88-vdW": -0.11, "RPBE": -0.02, "range": "0.09 eV, of values near zero (0.08 eV without RPBE)", "signs": "too near zero to tell"}, "rates": {"about": "By transition-state theory, at kT/h over the highest in free energy of the top and the two sides, with no tunnelling, diffusion or count of equivalent paths. Where two fragments meet, a constant is per site, and is to be multiplied by both coverages. The adsorbate's atoms vibrate harmonically on a rigid slab, with imaginary modes and those under 50 cm⁻¹ raised to that, which understates the entropy of what is loosely bound. They leave out the layer's own vibrations and the entropy of its arrangements.", "°C": [200, 300, 400], "forward": {"rev-vdW-DF2_zero_point_change_to_the_top_eV": -0.19, "rev-vdW-DF2_prefactor_over_the_top_at_300_°C_per_s": "5.0e+12", "log10_rate_constant_per_s": {"rev-vdW-DF2": [11.7, 12.0, 12.1], "r²SCAN+rVV10": [11.7, 11.9, 12.1], "optB88-vdW": [11.7, 12.0, 12.1], "RPBE": [11.0, 11.3, 11.6], "range": [0.7, 0.7, 0.5], "range_without_RPBE": [0.0, 0.1, 0.0]}}, "backward": {"rev-vdW-DF2_zero_point_change_to_the_top_eV": -0.08, "rev-vdW-DF2_prefactor_over_the_top_at_300_°C_per_s": "1.1e+13", "log10_rate_constant_per_s": {"rev-vdW-DF2": [1.0, 3.1, 4.6], "r²SCAN+rVV10": [-0.6, 1.8, 3.6], "optB88-vdW": [1.0, 3.1, 4.6], "RPBE": [-0.5, 1.9, 3.6], "range": [1.6, 1.3, 1.0], "range_without_RPBE": [1.6, 1.3, 1.0]}}, "from_the_gas": {"about": "Of an ideal gas that is trapped at every collision, and then either leaves or takes this step, on 15 sites a nm². It assumes a free way to where the path begins, which may be a ready hole in the layer, so the real chance may be orders of magnitude lower.", "collisions_per_site_and_s_at_10_Pa": [12000.0, 11000.0, 10000.0], "log10_chance_per_collision_if_the_way_in_is_free": {"rev-vdW-DF2": [0.0, 0.0, 0.0], "r²SCAN+rVV10": [0.0, 0.0, 0.0], "optB88-vdW": [0.0, 0.0, 0.0], "RPBE": [-4.1, -3.9, -3.8], "range": [4.1, 3.9, 3.8], "range_without_RPBE": [0.0, 0.0, 0.0]}}}, "in_rev-vdW-DF2": {"apart": {"HCOOH*": "O to 1 Rh", "H*": "H to 2 Rh", "HCOO*": "O to 1 Rh (×2)"}, "along_the_path": {"before": {"eV_against_the_top_on_the_structures_mesh": -0.28, "parting_O4–H5_Å": 1.03, "bonded": "O to 1 Rh"}, "top": {"eV_against_the_top_on_the_structures_mesh": 0.0, "parting_O4–H5_Å": 1.46, "bonded": "O to 1 Rh; H to 1 Rh"}, "after": {"eV_against_the_top_on_the_structures_mesh": -0.24, "parting_O4–H5_Å": 2.54, "bonded": "O to 1 Rh; H to 3 Rh"}}, "at_the_top": {"bonds_to_the_slab_Å": {"O1–Rh(s)": [2.1], "H5–Rh(s)": [1.74]}, "own_bonds_Å": {"O1–C2": 1.27, "C2–H3": 1.11, "C2–O4": 1.26}, "bader_charge_e": -0.37, "bader_charges_e": {"O1": -1.11, "C2": 1.58, "H3": 0.06, "O4": -1.1, "H5": 0.21}, "work_function_eV": {"the_layer_alone": 4.18, "with_it": 4.19}, "wavenumbers_cm-1": "529i 56 77 124 270 285 411 583 599 780 973 1293 1321 1564 2882", "to_the_nearest_spectators_Å": ["O1–H(l) 2.32", "O4–H(l) 2.73", "C2–H(l) 2.74"], "structure_Å": "O1 0.00 0.00 2.02; C2 1.15 0.35 2.45; H3 1.26 0.34 3.55; O4 2.16 0.69 1.78; H5 1.97 0.56 0.34; Rh(s) -0.46 -0.11 -0.02; Rh(s) 1.72 0.33 -1.37; H(l) -1.24 -1.95 2.24; H(l) 3.97 2.71 2.06; H(l) -0.11 2.78 2.56"}}, "notes": ["Some of the clean face's values are from a cell of another width."], "doubts": ["The barrier to getting through the layer from the gas has no estimate here, and may be what limits this step."], "run_times": ["a search for a fragment's layers with the learned potential PET-MAD (220 atoms): 8,551 s on 16 vCPUs (AMD EPYC).", "anneals by molecular dynamics, and relaxations with a learned potential, and not DFT (150 atoms): 144 s on one shared H100.", "relaxations with a learned potential, and not DFT (150 atoms): 2 s on one shared H100.", "rev-vdW-DF2 relaxation of a slab in our DFT code, 4 runs (150 atoms): 359 to 1,028 s each on 16 vCPUs (AMD EPYC).", "rev-vdW-DF2 single point on a slab in our DFT code, with a search for lower electronic states, 4 runs (150 to 155 atoms): 117 to 566 s each on 16 vCPUs (AMD EPYC, Intel Xeon).", "a search for a fragment's poses with the learned potential PET-MAD (125 atoms): 779 s on 16 vCPUs (AMD EPYC).", "a search for a step's saddles with the learned potential PET-MAD, 2 runs (125 to 155 atoms): 1,520 to 2,590 s each on 16 vCPUs (Intel Xeon).", "a search for a fragment's poses among spectators with the learned potential PET-MAD (155 atoms): 461 s on 16 vCPUs (AMD EPYC).", "rev-vdW-DF2 search for a saddle and its ends in our DFT code, with the learned potential PET-MAD choosing the steps (155 atoms): 4,047 s on 16 vCPUs (Intel Xeon).", "r²SCAN+rVV10 single point on a slab in our DFT code, with a search for lower electronic states, 2 runs (150 to 155 atoms): 282 to 335 s each on 16 vCPUs (AMD EPYC).", "optB88-vdW single point on a slab in our DFT code, with a search for lower electronic states, 2 runs (150 to 155 atoms): 198 to 284 s each on 16 vCPUs (Intel Xeon).", "RPBE single point on a slab in our DFT code, with a search for lower electronic states, 2 runs (150 to 155 atoms): 78 to 113 s each on 16 vCPUs (AMD EPYC).", "rev-vdW-DF2 force constants of an adsorbate by finite differences in our DFT code (155 atoms): 1,540 s on 16 vCPUs (AMD EPYC)."]}